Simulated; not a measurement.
{"formula": "Na4Pt3RhO8", "space_group": "C2/m", "property": "altermagnetism and spin splitting", "method": {"name": "r²SCAN", "program": "dft", "known_error": "Its classing of a given order agreed with a second analysis for all 137 antiferromagnets in our tests, so it is as sure as the calculated order and structure."}, "notes": ["These values belong to the calculated collinear order, which may well not be the real one, and another order would have others.", "In the calculated order, spins are parallel out to 5.96 Å, and opposed in all of the Rh–Rh pairs at 6.09 Å and in half at 6.64 Å. The real crystal's pattern can be another.", "The values leave out spin–orbit coupling.", "The remaining notes are on the crystal's structure and ground state.", "The magnetic orders were compared without spin–orbit coupling, which is strong on Rh, and can change which is lowest.", "r²SCAN can choose the wrong magnetic order, or give one to a crystal that really has none."], "caution": "The crystal's structure or ground state is in some doubt; see the notes after the results.", "structure": {"cell": {"a": 11.808, "b": 6.092, "c": 5.96, "beta": 115.17}, "sites": [["Na", "2a", 0, 0, 0], ["Na", "2b", 0, 0.5, 0], ["Na", "4f", 0.25, 0.25, 0.5], ["Pt", "2c", 0, 0, 0.5], ["Pt", "4e", 0.25, 0.25, 0], ["Rh", "2d", 0, 0.5, 0.5], ["O", "4i", 0.1849, 0, 0.7506], ["O", "4i", 0.3197, 0, 0.2433], ["O", "8j", 0.0391, 0.2506, 0.3211]], "relaxed_in": "r²SCAN", "starting_structure": "a calculated one from the Alexandria database"}, "values": {"is_altermagnet": false, "largest_spin_moment_within_a_sphere_μB": 0.4}, "ground_state": {"method": "r²SCAN", "program": "dft", "energy_above_hull_meV_per_atom": 78, "magnetic_order": "antiferromagnetic"}, "notes_on_the_results": {"notes": ["It isn't an altermagnet, since a translation takes one spin's atoms to the other's, which makes the two spins' bands the same at every k-point. None of the orders that were searched is one.", "The remaining notes are on the crystal's structure and ground state.", "The ground state's band edges weren't searched for again with spin–orbit coupling, so its gap with that may be too wide.", "Without a U, the gap in r²SCAN of a compound with moments on an open d shell can be several times too narrow."]}}